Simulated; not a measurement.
{"property": "XPS core-level shifts at a defect", "host": "monoclinic ZrO₂", "formula": "ZrO2", "space_group": "P2_1/c", "defect": "C on a site of O next to F on a site of O", "symbol": "C_O–F_O(-1)", "charge": -1, "series": ["Core-level shifts of C in monoclinic ZrO₂", "Core-level shifts of F in monoclinic ZrO₂", "Core-level shifts of the host's atoms around a guest on a site of O next to F on a site of O in monoclinic ZrO₂"], "method": "Every value is calculated by DFT, and not measured, in the plane-wave PAW program VASP 6.6.1. The cell has 144 sites, on a lattice from r²SCAN in our DFT code, with one mean-value k-point, a cutoff of 410 eV and the PAW files C, F, O and Zr_sv. The start is the lowest state of this charge in an earlier search of many sites, shapes and spins, in r²SCAN and HSE06. Its relaxation is in the meta-GGA r²SCAN, as a closed shell. That state's bonds, charges and core levels are used to choose at most three atoms, within 5.5 Å of the defect. On that structure, r²SCAN, the screened hybrid HSE06 and the GGA PBEsol give each one's binding energy as the difference of two total energies (ΔSCF), without and with a whole core hole. Its electron leaves the cell, the valence electrons relax, and the atoms and the other core electrons are held. The hole has no spin, and there is no spin–orbit coupling. Such an energy holds a constant of the PAW file, so only its shift is given, from a reference in the same supercell. Our own code aligns each cell with the perfect one by its far atoms' core levels, and takes out the potential of a charged defect's images, as Kumagai and Oba's point charges (Phys. Rev. B 89, 195205) in the crystal's calculated static permittivity. Bader charges are from critic2, with the smooth valence density summed in the whole density's basins, so they can differ from all-electron ones. The warm-ups start from neutral atoms' density, which in a charged cell draws a harmless warning from VASP's mixer (BRMIX).", "definitions": "A positive shift is to a higher binding energy. It's that between two peaks of one sample, with one Fermi level, in the limit of few defects. A defect that moves the Fermi level also moves all the peaks together, which isn't counted. A charged defect's own potential is counted, with no screening by free carriers or by a nearby defect of the other sign. The initial-state part is from the Kohn–Sham core level in the ground state, and the screening part is the rest, which is negative where the electrons screen the hole better than at the reference. The final state is the one that an SCF with a closed shell reached, and there are no satellites, widths or intensities. Few atoms lie beside a dilute defect, so a shift doesn't show that its peak could be seen. A small v is a vacancy.", "lab_check": "This method missed its lab check, whose mark was a mean miss of 25%. On 36 shifts of a host's atom with one or two known bonds changed, r²SCAN's mean miss was 0.63 eV, or 56% of the measured shifts' mean size (59% in HSE06 and 52% in PBEsol). Of the 34 that were measured at 0.3 eV or more, it gave 33 the right sign and 1 almost no shift, but it gave the smaller shift of Si–H in silicon the wrong sign. All are lines of O, C, Si, Ge or As, so no metal's line was checked, and none was measured at a lone defect in a bulk crystal. They are of the same bond at a surface, at an interface or in a film, where its strain, screening and charge differ. Our shift was too large in 13 of the 14 where our defect was charged (mostly O–H), and too small in 15 of the 22 where it was neutral. On 6 shifts between two forms of a guest, mostly in heavily doped or implanted samples, r²SCAN's mean miss was 2.55 eV (89%), with every sign right. Most of that miss is from two shifts in SiO₂ between forms of opposite charge, which it made about 2.5 times too large.", "known_error": "In our tests in r²SCAN, a cell about twice as large moved 35 shifts at 16 charged defects by a mean 0.02 eV (1.5% of their mean size) and at most 0.08, and 12 shifts at 6 neutral ones by a mean 0.04 eV (6%) and at most 0.15, at a deep defect in silicon. A cutoff of 600 eV with harder PAW files for the light elements moved 20 shifts by a mean 0.01 eV (0.7%). Like atoms' core levels in the perfect cells differ by up to 0.04 eV, and mostly by under 0.01, so a shift of under 0.1 eV means little. Searching 61 defects again, with three times the random moves, found a lower state at 7 of their 183 stable charges (4%).", "lines": [{"line": "C 1s", "atom": "C1", "which": "the defect's own C", "neighbours_in_r²SCAN": "4 Zr at 2.12 to 2.16 Å, 1 F at 2.61 Å and 2 O at 2.70 to 2.74 Å", "Bader_charge_in_r²SCAN_e": -1.8, "against": "the line of C_i(+4) in the same crystal", "note": "With the hole in the reference the lowest empty level lies only 0.03 eV in r²SCAN and 0.03 eV in PBEsol above the highest filled one, at this k-point. So some charge may have fallen towards that hole, or another final state may lie close by, and this shift is less sure.", "shift_eV": {"r²SCAN": -11.71, "HSE06": -12.17, "PBEsol": -10.8}, "agreement_between_methods": "The three methods agree on the sign. They span 1.37 eV, or 12% of their mean size.", "parts_in_r²SCAN_eV": {"initial_state": -10.1, "screening": -1.61}, "alignment_and_images_included_in_r²SCAN_eV": -0.85, "reference_sites_in_r²SCAN": [{"neighbours": "3 O at 1.28 to 1.29 Å and 3 Zr at 2.48 to 2.87 Å", "Bader_charge_e": 2.27}]}, {"line": "F 1s", "atom": "F2", "which": "the defect's own F", "neighbours_in_r²SCAN": "3 Zr at 2.11 to 2.35 Å, 3 O at 2.56 to 2.71 Å and 1 C at 2.61 Å", "Bader_charge_in_r²SCAN_e": -0.81, "against": "the line of F_O(+1) in the same crystal", "shift_eV": {"r²SCAN": -0.82, "HSE06": -0.87, "PBEsol": -0.77}, "agreement_between_methods": "The three methods agree on the sign. They span 0.10 eV, or 12% of their mean size.", "parts_in_r²SCAN_eV": {"initial_state": -0.71, "screening": -0.11}, "alignment_and_images_included_in_r²SCAN_eV": -0.31, "reference_sites_in_r²SCAN": [{"neighbours": "3 Zr at 2.17 to 2.30 Å and 6 O at 2.50 to 2.80 Å", "Bader_charge_e": -0.8}]}, {"line": "Zr 3d", "atom": "Zr4", "which": "the Zr whose bonds the defect changes most, or one of several such, which is on or near a site of its own, 2.1 Å from the nearest part of the defect", "neighbours_in_r²SCAN": "5 O at 2.08 to 2.29 Å, 1 C at 2.12 Å and 1 F at 2.35 Å", "Bader_charge_in_r²SCAN_e": 2.49, "against": "the line of Zr in the perfect crystal", "shift_eV": {"r²SCAN": -1.16, "HSE06": -1.24, "PBEsol": -1.06}, "agreement_between_methods": "The three methods agree on the sign. They span 0.18 eV, or 16% of their mean size.", "parts_in_r²SCAN_eV": {"initial_state": -0.78, "screening": -0.38}, "alignment_and_images_included_in_r²SCAN_eV": -0.14, "reference_sites_in_r²SCAN": [{"neighbours": "7 O at 2.05 to 2.27 Å", "Bader_charge_e": 2.66}]}], "structure_in_r²SCAN": {"shape": "One C lies on a 4-fold site of O, with 4 Zr at 2.12 to 2.16 Å, 1 F at 2.61 Å and 2 O at 2.70 to 2.74 Å. One F lies on a 3-fold site of O, with 3 Zr at 2.11 to 2.35 Å, 3 O at 2.56 to 2.71 Å and 1 C at 2.61 Å. Those two atoms are 2.61 Å apart. The site of O that holds C is of kind 1 of 2, which has 4 Zr at 2.15 to 2.27 Å in the perfect crystal. The site of O that holds F is of kind 2 of 2, which has 3 Zr at 2.05 to 2.16 Å in the perfect crystal.", "largest_force_eV_per_Å": 0.03, "triplet_above_the_closed_shell_at_this_structure_and_k_point_eV": 3.06, "nearest_and_most_shifted_atoms": {"columns": "atom, x, y and z (Å from the defect's middle), Bader charge (e), and initial-state shift (eV; C 1s, F 1s, O 1s and Zr 3d) from its own site in the perfect crystal, or for one of the defect's own atoms from its reference", "rows": ["C1 1.220 0.177 0.434 -1.80 -10.10", "F2 -1.220 -0.177 -0.433 -0.81 -0.71", "Zr3 -2.862 -1.464 -0.730 +2.66 -0.03", "Zr4 -0.193 -0.953 1.538 +2.49 -0.78", "Zr5 1.949 1.627 1.848 +2.51 -0.79", "Zr6 0.290 1.293 -1.165 +2.51 -0.66", "Zr7 2.341 -1.299 -0.680 +2.53 -0.74", "O8 -1.986 -2.072 1.109 -1.31 -0.23", "O9 0.845 2.843 0.229 -1.35 -0.25", "O10 -0.615 0.481 -2.983 -1.31 -0.16", "O11 -1.545 2.323 -1.418 -1.31 -0.22", "O12 1.807 0.121 -2.241 -1.36 -0.25", "O13 -1.481 0.523 2.228 -1.30 -0.24", "O14 0.874 0.093 3.186 -1.35 -0.14", "O15 -3.428 0.070 -2.116 -1.36 -0.06", "O16 0.820 -2.587 0.300 -1.36 -0.27", "O17 3.206 3.155 1.158 -1.31 -0.26", "O18 3.604 -2.920 -1.449 -1.30 -0.41"]}, "references": {"C_i(+4)": "One C lies between the sites, with 3 O at 1.28 to 1.29 Å and 3 Zr at 2.48 to 2.87 Å.", "F_O(+1)": "One F lies on a 3-fold site of O, with 3 Zr at 2.17 to 2.30 Å and 6 O at 2.50 to 2.80 Å. The site of O that holds F is of kind 2 of 2, which has 3 Zr at 2.05 to 2.16 Å in the perfect crystal."}, "primitive_cell_Å": ["5.1534 0.0000 -0.0098", "0.0000 5.2249 0.0000", "-0.8617 0.0000 5.2606"], "supercell_matrix": [[-1, -2, -1], [1, -2, 1], [-2, 1, 1]], "nearest_image_Å": 12.5}, "run_times": ["r²SCAN relaxation in VASP, with core levels and a triplet's single point, 3 runs (144 to 145 atoms): 792 to 848 s each on 16 vCPUs (AMD EPYC).", "r²SCAN relaxation of the perfect cell in VASP, with core levels and Bader charges (144 atoms): 405 s on 16 vCPUs (AMD EPYC).", "r²SCAN single point in VASP, and its Bader charges in critic2, 4 runs (144 to 145 atoms): 243 to 344 s each on 16 vCPUs (AMD EPYC, Intel Xeon).", "r²SCAN single points without a core hole and with each, in VASP, from a semilocal warm-up, 5 runs (144 to 145 atoms): 260 to 1,043 s each on 16 vCPUs (AMD EPYC, Intel Xeon).", "HSE06 single point without a core hole, in VASP, from a semilocal warm-up, 4 runs (144 to 145 atoms): 1,351 to 1,571 s each on 16 vCPUs (AMD EPYC).", "HSE06 single point with a core hole, in VASP, from a semilocal warm-up, 8 runs (144 to 145 atoms): 832 to 1,860 s each on 16 vCPUs (AMD EPYC, Intel Xeon).", "PBEsol single points without a core hole and with each, in VASP, from a semilocal warm-up, 5 runs (144 to 145 atoms): 239 to 523 s each on 16 vCPUs (AMD EPYC).", "PBEsol single point without a core hole, in VASP, from a semilocal warm-up (144 atoms): 140 s on 16 vCPUs (AMD EPYC)."]}